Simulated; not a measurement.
{"material": "amorphous SiO₂/largely crystalline HfO₂ with an oxide layer of 75% Zr and 25% P", "family": "dipole layers between amorphous silica and largely crystalline hafnia", "design": {"dopant": "P", "codopant": "Zr", "share": 75}, "added_cations_1e14_per_cm2": {"P": 1.81, "Zr": 5.44}, "method": "Learned potentials made this structure. NEP89 quenched the two films, and PET-MAD relaxed them, and then, with every mass set to 25 u, melted the middle of the stack at 5000 K, held it at 3200 K for 4.5 ps, cooled it to 1400 K in 9 ps and then to 100 K, and relaxed it. r²SCAN at 500 eV (PAW, Γ point, dipole correction) then relaxed it for up to 12 steps, towards 0.12 eV/Å. Atoms tagged 0 stayed where the potentials put them, and those tagged 2 moved as one body. The undoped stacks' and crystalline oxides' values were calculated beforehand in the DFT code, with the same PAW files. A threshold shift is the vacuum step of a blank, which is the same stack with a layer of HfO₂, less this stack's. In trials with P alone, no chain of bonds joined the silica to the hafnia in 3 of 16 cells. The shift of such a cell is that of two separate faces with the oxide between them, and not of a bonded gate stack.", "check_against_measurements": "This method missed its check: for six elements, differences between mean shifts were 0.32 V off, where 0.25 was allowed and predicting no change gives 0.44. That supports a large change's direction, and not its size. The other quantities are unchecked. No measured shift was compared for P. No measured shift was compared for Zr.", "limits": "There is no silicon channel, gate metal or fixed charge, and the layer was put at the interface by hand. The potentials have no explicit long-range electrostatics. PET-MAD's energies favour large dipoles more than r²SCAN's do, so it probably exaggerates differences between layers. The slab's free faces can set its gap. The melt's height is fixed by an assumed volume for each oxide, which the added thickness mostly repeats.", "note": "This is one small glass. Its step scatters from glass to glass by 0.6 to 1.2 V, depending on the layer, so only the mean of many is a prediction. A state's shares are as the DFT code divides it among the atoms, and another division would give other shares.", "zero_of_the_shifts": "The blank only adds HfO₂ to HfO₂, which should shift nothing, yet its vacuum step lies 0.26 ± 0.05 V from that of the stack with no layer, for an unknown cause. So the zero of these shifts is unsure by about that much, and those from the blank were mostly more negative than the measured ones. This layer's mean shift is negative from the blank and positive from the stack with no layer, so the calculation doesn't show which way it moves a threshold.", "threshold_shift_of_all_cells_V": {"mean": -0.114, "standard_error": 0.075, "cells": 125, "mean_from_the_stack_with_no_layer": 0.138}, "r2SCAN": {"vacuum_step_hafnia_less_silica_eV": 1.058, "slab_gap_eV": 2.775, "highest_filled_state_shares": {"O": 0.95, "Si": 0.0, "Hf": 0.05, "Zr": 0.0, "P": 0.0}, "lowest_empty_state_shares": {"O": 0.37, "Si": 0.06, "Hf": 0.0, "Zr": 0.57, "P": 0.0}, "threshold_shift_V": -2.446, "largest_force_left_eV_per_angstrom": 0.095, "dopants": {"P": {"effective_coordination_number": 3.95, "oxygen_bond_angstrom": 1.529, "share_of_its_oxygens_on_Si": 0.38, "share_of_its_oxygens_on_Hf": 0.38}, "Zr": {"effective_coordination_number": 4.83, "oxygen_bond_angstrom": 2.047, "share_of_its_oxygens_on_Si": 0.32, "share_of_its_oxygens_on_Hf": 0.57}}, "Si_O_Si_bridges": 42, "oxygens_on_one_Si": 12, "O_O_bonds": 0}, "structure_from_the_learned_potentials": {"cell_angstrom": [10.5, 10.5, 29.0], "elements": "O O O Si O O Si Si O O O O O O Si O O Si Si O O O Si O O Si Si Si Si O O O Si Si O O O O O O O O O Si O Si O O O O O O Si Si Si O Si O Si O Si O O Si O Si Si O O O O O O O Hf O O O Hf O O O Hf O O O O Hf Hf Hf O Hf Hf Hf O Hf Hf O Hf O Hf Hf O O O Hf Hf O O O O O Hf O O O Hf O O O Hf Hf O Hf O Hf Hf O O O O O O O O O Hf O O O O O O O O O O Zr P O Zr P Zr O O O O O O Zr Zr O O Zr O O O O O", "tags": "0010101110110011100001100000111101010111100011001100110001111111000011002121222112111212221121211121112122122111121222122221211111122211222212121111111111111111111111111", "positions_angstrom": [[1.993, 1.491, 8.627], [4.124, 2.274, 7.23], [1.967, 0.302, 10.992], [9.264, 4.665, 5.705], [8.581, 0.547, 10.278], [5.684, 2.677, 5.198], [4.582, 9.875, 9.286], [3.727, 3.92, 10.936], [8.996, 3.172, 9.24], [8.797, 4.752, 7.26], [8.354, 8.6, 9.841], [0.845, 5.828, 9.532], [2.145, 7.383, 7.69], [10.11, 0.345, 8.382], [6.482, 5.209, 10.62], [9.255, 10.03, 12.749], [3.545, 3.614, 9.369], [0.971, 0.713, 7.619], [4.201, 2.12, 5.624], [4.209, 0.537, 5.262], [8.827, 8.846, 5.715], [3.398, 8.922, 9.909], [8.661, 9.988, 9.025], [0.707, 1.694, 6.336], [6.186, 9.282, 5.695], [2.077, 8.446, 6.457], [9.853, 7.606, 6.025], [4.667, 9.713, 6.083], [3.465, 0.984, 11.321], [6.927, 0.932, 12.274], [5.198, 4.45, 11.215], [6.795, 4.532, 9.175], [0.854, 7.152, 8.654], [5.903, 2.98, 15.027], [7.365, 2.613, 7.329], [0.852, 3.6, 10.791], [4.688, 10.034, 7.671], [6.773, 8.375, 12.243], [2.797, 5.182, 11.308], [0.874, 8.465, 9.689], [4.338, 0.184, 12.431], [10.065, 7.369, 7.651], [2.804, 2.816, 5.051], [7.881, 3.848, 8.247], [4.299, 0.856, 9.914], [7.7, 5.026, 13.451], [1.689, 9.894, 7.062], [1.978, 3.761, 7.328], [7.101, 6.276, 14.23], [6.402, 6.764, 10.231], [3.549, 8.567, 5.782], [7.71, 10.076, 7.718], [5.668, 0.633, 13.278], [1.23, 5.148, 10.952], [2.926, 2.761, 8.197], [8.186, 3.61, 5.032], [1.425, 3.113, 5.943], [5.964, 9.322, 9.857], [8.473, 0.695, 11.973], [6.813, 4.739, 17.023], [6.891, 8.256, 10.656], [7.219, 3.711, 14.337], [3.355, 2.546, 11.711], [1.982, 9.118, 10.714], [9.304, 6.249, 5.289], [7.235, 2.443, 5.707], [7.643, 9.903, 6.108], [7.726, 0.898, 5.416], [7.507, 4.975, 11.842], [0.898, 5.357, 14.674], [0.268, 4.088, 5.372], [0.856, 7.983, 5.474], [8.266, 4.845, 23.915], [9.216, 8.43, 20.323], [1.721, 3.092, 23.539], [9.498, 6.873, 17.878], [8.263, 1.346, 23.911], [0.25, 10.094, 22.154], [9.636, 8.343, 22.44], [7.381, 10.416, 17.852], [4.281, 8.346, 20.258], [0.248, 3.095, 22.152], [2.817, 6.804, 19.774], [1.603, 0.571, 17.31], [6.813, 0.783, 20.106], [2.973, 10.1, 21.956], [1.784, 8.711, 19.426], [1.722, 10.093, 23.541], [1.722, 6.592, 23.535], [6.973, 6.593, 23.543], [1.4, 5.884, 18.738], [5.523, 5.132, 18.554], [4.388, 8.345, 22.438], [3.537, 9.954, 19.396], [3.016, 8.345, 23.907], [8.463, 10.301, 19.749], [8.797, 6.602, 19.766], [9.716, 9.804, 18.042], [6.969, 3.093, 23.54], [4.539, 0.651, 18.116], [10.087, 3.069, 19.368], [8.473, 3.406, 16.551], [0.573, 1.344, 23.967], [9.588, 4.82, 20.249], [3.016, 4.843, 23.906], [9.636, 1.343, 22.44], [1.1, 9.143, 17.534], [5.825, 8.347, 23.968], [5.498, 3.092, 22.15], [1.682, 8.583, 12.188], [1.539, 2.805, 19.39], [10.126, 7.387, 13.897], [6.213, 1.553, 18.428], [2.975, 6.595, 21.952], [1.452, 7.503, 16.402], [5.5, 6.595, 22.153], [4.383, 1.343, 22.44], [0.575, 4.846, 23.965], [6.579, 2.233, 16.285], [8.224, 10.094, 21.956], [6.971, 10.094, 23.54], [9.634, 4.844, 22.44], [8.266, 8.343, 23.913], [0.539, 5.717, 16.879], [0.575, 8.341, 23.966], [3.668, 7.428, 16.342], [8.636, 10.184, 16.363], [5.741, 7.241, 16.304], [9.313, 4.952, 13.494], [8.291, 2.678, 18.364], [9.097, 5.304, 16.022], [8.223, 6.594, 21.957], [0.25, 6.593, 22.146], [5.824, 4.843, 23.964], [5.632, 3.308, 19.29], [7.035, 6.495, 18.906], [4.387, 4.843, 22.436], [5.822, 1.343, 23.966], [2.969, 3.089, 21.953], [3.015, 1.345, 23.915], [4.004, 5.009, 20.261], [8.22, 3.097, 21.956], [3.28, 9.016, 17.432], [5.502, 10.094, 22.147], [10.44, 3.681, 17.378], [0.049, 9.718, 15.626], [7.929, 8.462, 15.655], [6.107, 8.128, 14.296], [10.499, 5.942, 13.634], [3.853, 3.734, 17.665], [0.433, 9.365, 13.601], [3.378, 3.983, 16.229], [7.69, 6.638, 16.645], [2.409, 2.942, 15.719], [0.537, 5.935, 12.164], [5.232, 2.039, 13.932], [4.678, 4.034, 15.348], [9.4, 2.026, 12.017], [4.161, 7.969, 14.469], [3.395, 3.04, 19.778], [0.951, 1.408, 15.702], [4.082, 6.513, 18.219], [2.798, 5.389, 16.189], [10.227, 2.135, 10.243], [6.178, 10.152, 14.423], [9.342, 1.626, 15.777], [3.92, 1.25, 20.4], [9.692, 1.28, 20.261], [1.394, 0.591, 13.978]]}, "structure_after_r2SCAN": {"cell_angstrom": [10.5, 10.5, 29.0], "elements": "O O O Si O O Si Si O O O O O O Si O O Si Si O O O Si O O Si Si Si Si O O O Si Si O O O O O O O O O Si O Si O O O O O O Si Si Si O Si O Si O Si O O Si O Si Si O O O O O O O Hf O O O Hf O O O Hf O O O O Hf Hf Hf O Hf Hf Hf O Hf Hf O Hf O Hf Hf O O O Hf Hf O O O O O Hf O O O Hf O O O Hf Hf O Hf O Hf Hf O O O O O O O O O Hf O O O O O O O O O O Zr P O Zr P Zr O O O O O O Zr Zr O O Zr O O O O O", "tags": "0010101110110011100001100000111101010111100011001100110001111111000011002121222112111212221121211121112122122111121222122221211111122211222212121111111111111111111111111", "positions_angstrom": [[1.993, 1.491, 8.627], [4.124, 2.274, 7.23], [1.98, 0.289, 10.946], [9.264, 4.665, 5.705], [8.595, 0.532, 10.269], [5.684, 2.677, 5.198], [4.609, 9.891, 9.288], [3.747, 3.927, 10.925], [8.983, 3.174, 9.243], [8.797, 4.752, 7.26], [8.391, 8.582, 9.78], [0.88, 5.782, 9.443], [2.145, 7.383, 7.69], [10.11, 0.345, 8.382], [6.481, 5.244, 10.56], [9.283, 10.064, 12.721], [3.558, 3.616, 9.356], [0.971, 0.713, 7.619], [4.201, 2.12, 5.624], [4.209, 0.537, 5.262], [8.827, 8.846, 5.715], [3.433, 8.915, 9.874], [8.674, 9.993, 9.014], [0.707, 1.694, 6.336], [6.186, 9.282, 5.695], [2.077, 8.446, 6.457], [9.853, 7.606, 6.025], [4.667, 9.713, 6.083], [3.462, 0.986, 11.319], [6.898, 0.938, 12.188], [5.221, 4.466, 11.184], [6.768, 4.568, 9.107], [0.854, 7.152, 8.654], [6.022, 3.028, 14.908], [7.365, 2.613, 7.329], [0.855, 3.606, 10.778], [4.688, 10.034, 7.671], [6.889, 8.412, 12.172], [2.808, 5.186, 11.269], [0.895, 8.448, 9.691], [4.335, 0.186, 12.416], [10.065, 7.369, 7.651], [2.804, 2.816, 5.051], [7.881, 3.848, 8.247], [4.305, 0.866, 9.908], [7.802, 5.048, 13.316], [1.689, 9.894, 7.062], [1.978, 3.761, 7.328], [7.242, 6.304, 14.097], [6.363, 6.798, 10.174], [3.549, 8.567, 5.782], [7.71, 10.076, 7.718], [5.675, 0.646, 13.244], [1.247, 5.154, 10.894], [2.926, 2.761, 8.197], [8.186, 3.61, 5.032], [1.425, 3.113, 5.943], [6.009, 9.36, 9.828], [8.452, 0.696, 11.963], [6.968, 4.798, 16.823], [6.93, 8.265, 10.6], [7.303, 3.719, 14.135], [3.36, 2.554, 11.69], [2.03, 9.104, 10.696], [9.304, 6.249, 5.289], [7.235, 2.443, 5.707], [7.643, 9.903, 6.108], [7.726, 0.898, 5.416], [7.58, 5.016, 11.704], [1.038, 5.413, 14.462], [0.268, 4.088, 5.372], [0.856, 7.983, 5.474], [8.487, 4.948, 23.724], [9.423, 8.515, 20.133], [1.943, 3.195, 23.348], [9.679, 6.965, 17.702], [8.485, 1.448, 23.72], [0.472, 10.196, 21.963], [9.858, 8.445, 22.25], [7.564, 10.493, 17.729], [4.468, 8.428, 20.051], [0.47, 3.197, 21.961], [3.002, 6.896, 19.612], [1.783, 0.617, 17.133], [7.042, 0.925, 19.977], [3.195, 10.203, 21.765], [1.95, 8.774, 19.274], [1.944, 10.196, 23.351], [1.944, 6.694, 23.344], [7.195, 6.696, 23.352], [1.57, 5.978, 18.565], [5.694, 5.21, 18.366], [4.61, 8.448, 22.247], [3.706, 10.043, 19.233], [3.238, 8.448, 23.717], [8.671, 10.401, 19.602], [8.984, 6.693, 19.607], [9.902, 9.908, 17.888], [7.191, 3.195, 23.349], [4.802, 0.554, 17.927], [10.276, 3.155, 19.211], [8.635, 3.454, 16.405], [0.795, 1.447, 23.777], [9.797, 4.925, 20.058], [3.238, 4.945, 23.715], [9.858, 1.446, 22.249], [1.265, 9.174, 17.385], [6.047, 8.45, 23.777], [5.72, 3.195, 21.959], [1.78, 8.566, 12.163], [1.716, 2.88, 19.217], [10.14, 7.416, 13.789], [6.373, 1.606, 18.309], [3.196, 6.698, 21.761], [1.589, 7.558, 16.192], [5.722, 6.698, 21.962], [4.605, 1.445, 22.249], [0.797, 4.949, 23.774], [6.735, 2.288, 16.144], [8.446, 10.196, 21.766], [7.193, 10.196, 23.349], [9.856, 4.946, 22.25], [8.488, 8.446, 23.722], [0.706, 5.77, 16.731], [0.797, 8.443, 23.775], [3.795, 7.46, 16.189], [8.779, 10.242, 16.246], [5.888, 7.282, 16.169], [9.414, 4.948, 13.352], [8.472, 2.772, 18.217], [9.268, 5.349, 15.87], [8.444, 6.696, 21.766], [0.472, 6.695, 21.955], [6.046, 4.946, 23.774], [5.786, 3.395, 19.088], [7.232, 6.535, 18.722], [4.609, 4.946, 22.245], [6.044, 1.445, 23.775], [3.191, 3.192, 21.762], [3.237, 1.448, 23.725], [4.211, 5.12, 20.075], [8.442, 3.2, 21.765], [3.398, 9.047, 17.255], [5.724, 10.197, 21.956], [10.636, 3.714, 17.185], [0.197, 9.768, 15.503], [8.074, 8.517, 15.54], [6.237, 8.153, 14.229], [10.559, 5.994, 13.503], [3.975, 3.748, 17.492], [0.505, 9.401, 13.534], [3.509, 4.022, 16.066], [7.873, 6.688, 16.511], [2.571, 2.974, 15.511], [0.523, 6.041, 11.999], [5.274, 2.068, 13.873], [4.82, 4.113, 15.205], [9.353, 2.054, 11.998], [4.298, 7.976, 14.309], [3.56, 3.159, 19.632], [1.095, 1.478, 15.566], [4.23, 6.557, 18.032], [2.908, 5.418, 16.023], [10.22, 2.142, 10.267], [6.239, 10.18, 14.365], [9.487, 1.673, 15.631], [4.149, 1.363, 20.171], [9.919, 1.368, 20.078], [1.447, 0.651, 13.793]]}, "run_times": ["melt and quench of 2 cells with the learned potential PET-MAD, 64 runs (169 atoms): 2,249 to 5,240 s each on 4 vCPUs (AMD EPYC, Intel Xeon).", "r²SCAN relaxation, 126 runs (169 atoms): 118 to 813 s each on 16 vCPUs (AMD EPYC, Intel Xeon).", "HSE06 single point, 3 runs (169 atoms): 500 to 731 s each on 16 vCPUs (AMD EPYC)."]}